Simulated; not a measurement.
{"formula": "In3S4", "space_group": "Fd-3m", "property": "surface energy and work function", "of": {"face": "(3 1 1)", "termination": "half a plane of In, with 3 S at 0.77 Å beneath it as cut"}, "method": {"name": "r²SCAN on a slab", "program": "dft", "known_error": "In our r²SCAN tests, work functions were 0.2 eV too low on average and up to 0.7 (37 faces of 16 crystals), and five elements' mean surface energies within 21% of measurement; compounds' are untested."}, "notes": ["The surface stress is rough: in our test on one face of a metal, it went from 0.8 to 1.9 N/m with the mesh and the thickness.", "The cut leaves half of one plane on each side, and a face that ends in a whole plane can have very different values.", "The cut breaks 10.9 In–S (2.55 to 2.67 Å) bonds per nm², for the two new faces together.", "The slab is bare and stoichiometric. A learned potential (PET-OMat) chose its cut and starting positions, from which r²SCAN relaxed it. A reconstruction may have been missed, and no other thickness was tried.", "The remaining notes are on the crystal's structure and ground state.", "A real form can lie above another if it is made at high pressure or temperature. DFT can also misrank two forms, as r²SCAN puts rutile above anatase, and hcp Co above bcc."], "caution": "Some of these results are doubtful; see the notes after them.", "values": {"surface_energy_J_per_m2": 0.17, "work_function_eV": 4.47, "tensile_surface_stress_averaged_over_directions_N_per_m": 1.2, "outer_atoms_move_out_from_slab_middle_A": {"In": 0.13}}, "structure": {"origin_choice": 2, "cell": {"a": 11.048}, "sites": [["In", "8a", 0.125, 0.125, 0.125], ["In", "16d", 0.5, 0.5, 0.5], ["S", "32e", 0.2584, 0.2584, 0.2584]], "relaxed_in": "r²SCAN", "starting_structure": "a calculated one from the Materials Project", "slab": {"atoms": 112, "thickness_A": 13.3, "surface_cell": {"a": 13.53, "b": 15.62, "gamma": 73.2}}}, "ground_state": {"method": "r²SCAN", "program": "dft", "energy_above_hull_meV_per_atom": 74, "magnetic_order": "none"}, "notes_on_the_results": {"notes": ["The atoms of so soft a crystal can stay where the learned potential left them, with forces under the limit, so the outer atoms' moves are unsure.", "The remaining notes are on the crystal's structure and ground state.", "Another structure of this formula, one from Alexandria in space group R-3m, lies 17 meV per atom below the crystal."]}, "run_times": {"this_property": ["The learned potential PET-OMat, first guess at the structure, which DFT may not use (14 atoms): 10 s on 4 vCPUs (Intel Xeon).", "The learned potential PET-OMat, screening and relaxations of candidate slabs, 3 runs (at most 112 atoms): from 84 s (1 face) to 4.6 min (8 faces) on 16 vCPUs, summing to 9.2 min.", "r²SCAN relaxation in a fixed cell, 5 runs (cell with vacuum): from 2.4 min (28 atoms, 25 k-points, 4 steps) to 33 min (112 atoms, 9 k-points, 7 steps) on 16 vCPUs, summing to 57 min.", "r²SCAN single point, 7 runs: from 31 s (28 atoms, 49 k-points, cell with vacuum) to 2.6 min (56 atoms, 28 k-points, cell with vacuum) on 16 vCPUs (AMD EPYC), summing to 9.1 min.", "r²SCAN single point, 2 runs (14 atoms): 40 s (539 k-points) and 45 s (588 k-points) on 4 vCPUs (AMD EPYC).", "r²SCAN single point (112 atoms, 16 k-points, cell with vacuum): 3.2 min on 32 vCPUs (AMD EPYC).", "r²SCAN single point with band energies (56 atoms, 28 k-points, bands at 14 k-points, cell with vacuum): 6.0 min on 16 vCPUs (Intel Xeon).", "Together these used 24 vCPU-hours.", "These runs were for 5 cuts of its faces together."]}}